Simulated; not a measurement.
{"formula": "LuFeO3", "space_group": "Pnma", "property": "formation and cohesive energy", "units": {"formation energy": "eV per atom", "cohesive energy": "eV per atom"}, "notes": ["The measured volume is a single paper's, mostly at room temperature, and other papers' can differ from it by 1 or 2%.", "These energies are for 0 K, without zero-point motion, and without spin–orbit coupling unless their method names it.", "The starting structure is a measured one from the Crystallography Open Database, with 20 atoms in the primitive cell.", "The ground states with a U are in r²SCAN+U (U = 2.5 eV on Fe) and PBE+U (U = 3.5 eV on Fe).", "Each ground state has the lowest of a few collinear magnetic orders, which needn't be the real crystal's.", "A method without structure_from relaxed the crystal itself. Its time sums all of its runs on this crystal, with any search of magnetic orders. A method with structure_from starts from that ground state, whose runs its time leaves out, and so does one with relaxed_again_from, which then relaxes the crystal by its own method. Runs on elements and free atoms, which many crystals share, are mostly left out too. Machines differ, so like runs' times can differ severalfold. K-points are counted before symmetry."], "calculated": {"the local density approximation": [{"method": "LDA", "program": "our DFT code", "notes": ["The ground state's runs didn't search the filling of the open d or f shell, so a state of lower energy, perhaps with a gap, may have been missed.", "Its PAW files were made for PBE, and in tests two programs' LDA formation energies typically differed by 0.01 eV per atom, and by 0.02 in oxides."], "values": {"formation energy": -2.709}, "volume_above_measured_percent": -13.0, "magnetic_order": "ferromagnetic", "vCPU_hours": 4.9, "longest_run": "Our DFT code, LDA single point (40 atoms, 256 k-points, spin-polarised): 1.9 min on 16 vCPUs (AMD EPYC)"}], "GGAs": [{"method": "BLYP", "program": "our DFT code", "values": {"formation energy": -2.487}, "volume_above_measured_percent": 5.3, "magnetic_order": "antiferromagnetic", "vCPU_hours": 4.1, "longest_run": "Our DFT code, BLYP relaxation (40 atoms, 100 k-points, spin-polarised, 11 steps): 2.6 min on 16 vCPUs (AMD EPYC)"}, {"method": "PBE", "program": "VASP 6.6.1", "values": {"formation energy": -2.36}, "volume_above_measured_percent": 2.3, "magnetic_order": "antiferromagnetic"}, {"method": "PBE", "program": "our DFT code", "values": {"formation energy": -2.368}, "volume_above_measured_percent": 1.8, "magnetic_order": "antiferromagnetic", "vCPU_hours": 3.1, "longest_run": "Our DFT code, PBE relaxation (20 atoms, 200 k-points, spin-polarised, 9 steps): 65 s on 16 vCPUs (Intel Xeon)"}, {"method": "PBEsol", "program": "our DFT code", "notes": ["Its formation energy is from hcp Lu (space group P6_3/mmc), hcp Fe (space group P6_3/mmc, antiferromagnetic in PBEsol, unlike the real metal; PBEsol puts this form 37 meV per atom lower than bcc Fe) and O₂ molecules."], "values": {"formation energy": -2.443}, "volume_above_measured_percent": -2.5, "magnetic_order": "antiferromagnetic", "vCPU_hours": 5.7, "longest_run": "Our DFT code, PBEsol relaxation (40 atoms, 96 k-points, spin-polarised, 8 steps): 2.3 min on 16 vCPUs (AMD EPYC)"}, {"method": "PBEsol", "program": "VASP 6.6.1", "notes": ["Its formation energy is from hcp Lu (space group P6_3/mmc), hcp Fe (space group P6_3/mmc, antiferromagnetic in PBEsol, unlike the real metal; PBEsol puts this form 36 meV per atom lower than bcc Fe) and O₂ molecules."], "values": {"formation energy": -2.438}, "volume_above_measured_percent": -2.1, "magnetic_order": "antiferromagnetic"}, {"method": "revPBE", "program": "our DFT code", "values": {"formation energy": -2.226}, "volume_above_measured_percent": 4.2, "magnetic_order": "antiferromagnetic", "vCPU_hours": 2.9, "longest_run": "Our DFT code, revPBE relaxation (20 atoms, 420 k-points, spin-polarised, 5 steps): 49 s on 16 vCPUs (AMD EPYC)"}, {"method": "RPBE", "program": "our DFT code", "values": {"formation energy": -2.216}, "volume_above_measured_percent": 5.1, "magnetic_order": "antiferromagnetic", "vCPU_hours": 2.4, "longest_run": "Our DFT code, RPBE single point (40 atoms, 50 k-points, spin-polarised, light settings): 42 s on 16 vCPUs (AMD EPYC)"}], "GGAs with dispersion forces": [{"method": "BEEF-vdW", "program": "VASP 6.6.1", "values": {"formation energy": -2.424}, "volume_above_measured_percent": 3.8, "magnetic_order": "antiferromagnetic"}, {"method": "optB88-vdW", "program": "VASP 6.6.1", "values": {"formation energy": -2.659}, "volume_above_measured_percent": 0.6, "magnetic_order": "antiferromagnetic"}, {"method": "PBE+D3", "program": "our DFT code", "values": {"formation energy": -2.436}, "volume_above_measured_percent": 0.0, "magnetic_order": "antiferromagnetic", "vCPU_hours": 4.0, "longest_run": "Our DFT code, PBE+D3 relaxation (20 atoms, 200 k-points, spin-polarised, 12 steps): 2.8 min on 16 vCPUs (AMD EPYC)"}, {"method": "rev-vdW-DF2", "program": "VASP 6.6.1", "values": {"formation energy": -2.555}, "volume_above_measured_percent": -0.2, "magnetic_order": "antiferromagnetic"}, {"method": "revPBE+D3", "program": "our DFT code", "values": {"formation energy": -2.361}, "volume_above_measured_percent": 0.5, "magnetic_order": "antiferromagnetic", "vCPU_hours": 3.3, "longest_run": "Our DFT code, revPBE+D3 single point (20 atoms, 96 k-points, spin-polarised, light settings): 50 s on 4 vCPUs (Intel Xeon)"}, {"method": "rVV10", "program": "VASP 6.6.1", "values": {"formation energy": -2.571}, "volume_above_measured_percent": 3.0, "magnetic_order": "antiferromagnetic"}, {"method": "vdW-DF-cx", "program": "VASP 6.6.1", "values": {"formation energy": -2.525}, "volume_above_measured_percent": -1.5, "magnetic_order": "antiferromagnetic"}, {"method": "vdW-DF2", "program": "VASP 6.6.1", "values": {"formation energy": -2.684}, "volume_above_measured_percent": 7.5, "magnetic_order": "antiferromagnetic"}, {"method": "vdW-DF3-opt2", "program": "VASP 6.6.1", "values": {"formation energy": -2.588}, "volume_above_measured_percent": -0.7, "magnetic_order": "antiferromagnetic"}], "meta-GGAs": [{"method": "LAK", "program": "VASP 6.6.1", "values": {"formation energy": -2.828}, "volume_above_measured_percent": 2.4, "magnetic_order": "antiferromagnetic", "notes_on_the_results": {"notes": ["Its formation energy is from hcp Lu (space group P6_3/mmc, ferromagnetic in LAK, unlike the real metal), ferromagnetic bcc Fe (space group Im-3m) and O₂ molecules."]}}, {"method": "r²SCAN", "program": "our DFT code", "values": {"formation energy": -2.777, "cohesive energy": 6.28}, "volume_above_measured_percent": -0.5, "magnetic_order": "antiferromagnetic", "vCPU_hours": 2.2, "longest_run": "Our DFT code, r²SCAN single point with band energies (20 atoms, 200 k-points, bands at 101 k-points, spin-polarised): 64 s on 16 vCPUs (Intel Xeon)", "notes_on_the_results": {"notes": ["Its formation energy is from hcp Lu (space group P6_3/mmc, ferromagnetic in r²SCAN, unlike the real metal; the moments lower it by about 25 meV per atom), ferromagnetic bcc Fe (space group Im-3m) and O₂ molecules."]}}, {"method": "r²SCAN", "program": "VASP 6.6.1", "values": {"formation energy": -2.774, "cohesive energy": 6.25}, "volume_above_measured_percent": -0.2, "magnetic_order": "antiferromagnetic", "notes_on_the_results": {"notes": ["Its formation energy is from hcp Lu (space group P6_3/mmc, ferromagnetic in r²SCAN, unlike the real metal; the moments lower it by about 25 meV per atom), ferromagnetic bcc Fe (space group Im-3m) and O₂ molecules."]}}, {"method": "r²SCAN+D3", "program": "our DFT code", "values": {"formation energy": -2.814}, "volume_above_measured_percent": -1.3, "magnetic_order": "antiferromagnetic", "vCPU_hours": 1.8, "longest_run": "Our DFT code, r²SCAN+D3 single point with band energies (20 atoms, 200 k-points, bands at 101 k-points, spin-polarised): 40 s on 16 vCPUs (AMD EPYC)", "notes_on_the_results": {"notes": ["Its formation energy is from hcp Lu (space group P6_3/mmc, ferromagnetic in r²SCAN+D3, unlike the real metal; the moments lower it by about 25 meV per atom), ferromagnetic bcc Fe (space group Im-3m) and O₂ molecules."]}}, {"method": "r²SCAN+D4", "program": "our DFT code", "values": {"formation energy": -2.825}, "volume_above_measured_percent": -1.1, "magnetic_order": "antiferromagnetic", "vCPU_hours": 1.8, "longest_run": "Our DFT code, r²SCAN+D4 single point (40 atoms, 32 k-points, spin-polarised, light settings): 33 s on 16 vCPUs (AMD EPYC)", "notes_on_the_results": {"notes": ["Its formation energy is from hcp Lu (space group P6_3/mmc, ferromagnetic in r²SCAN+D4, unlike the real metal; the moments lower it by about 25 meV per atom), ferromagnetic bcc Fe (space group Im-3m) and O₂ molecules."]}}, {"method": "r²SCAN+rVV10", "program": "our DFT code", "values": {"formation energy": -2.842, "cohesive energy": 6.45}, "volume_above_measured_percent": -1.4, "magnetic_order": "antiferromagnetic", "vCPU_hours": 1.8, "longest_run": "Our DFT code, r²SCAN+rVV10 single point with band energies (20 atoms, 200 k-points, bands at 101 k-points, spin-polarised): 35 s on 16 vCPUs (AMD EPYC)", "notes_on_the_results": {"notes": ["Its formation energy is from hcp Lu (space group P6_3/mmc, ferromagnetic in r²SCAN+rVV10, unlike the real metal; the moments lower it by about 25 meV per atom), ferromagnetic bcc Fe (space group Im-3m) and O₂ molecules."]}}], "functionals with a Hubbard U": [{"method": "PBE+U", "program": "our DFT code", "is_fitted_to_such_measurements": true, "notes": ["The reference energies of O₂, F₂, Cl₂ and each metal with a U, and most values of U, were fitted to measured formation enthalpies, which may have included this crystal's."], "values": {"formation energy": -2.734}, "volume_above_measured_percent": 3.3, "magnetic_order": "antiferromagnetic", "vCPU_hours": 1.8, "longest_run": "Our DFT code, PBE+U single point (40 atoms, 32 k-points, spin-polarised, light settings): 62 s on 4 vCPUs (Intel Xeon)"}, {"method": "r²SCAN+U", "program": "our DFT code", "is_fitted_to_such_measurements": true, "notes": ["The reference energies of O₂, F₂, Cl₂ and each metal with a U, and most values of U, were fitted to measured formation enthalpies, which may have included this crystal's."], "values": {"formation energy": -2.837}, "volume_above_measured_percent": 0.2, "magnetic_order": "antiferromagnetic", "vCPU_hours": 2.1, "longest_run": "Our DFT code, r²SCAN+U relaxation (20 atoms, 200 k-points, spin-polarised, 10 steps): 77 s on 16 vCPUs (AMD EPYC)", "notes_on_the_results": {"notes": ["Its formation energy is from hcp Lu (space group P6_3/mmc, ferromagnetic in r²SCAN, unlike the real metal; the moments lower it by about 25 meV per atom), Fe's fitted energy and O₂'s fitted energy."]}}], "hybrid functionals": [{"method": "B3LYP", "program": "our DFT code", "values": {"formation energy": -2.81}, "volume_above_measured_percent": 2.8, "magnetic_order": "antiferromagnetic", "vCPU_hours": 4.9, "longest_run": "Our DFT code, B3LYP single point (20 atoms, 24 k-points, spin-polarised): 2.2 min on 16 vCPUs (AMD EPYC)", "notes_on_the_results": {"notes": ["Its formation energy is from hcp Lu (space group P6_3/mmc, ferromagnetic in the lowest state that our search found in B3LYP, unlike the real metal), ferromagnetic bcc Fe (space group Im-3m) and O₂ molecules."]}}, {"method": "HSE06", "program": "our DFT code", "values": {"formation energy": -2.719}, "volume_above_measured_percent": 0.1, "magnetic_order": "antiferromagnetic", "vCPU_hours": 7.1, "longest_run": "Our DFT code, HSE06 single point (20 atoms, 24 k-points, spin-polarised): 7.2 min on 16 vCPUs (AMD EPYC)", "notes_on_the_results": {"notes": ["Its formation energy is from hcp Lu (space group P6_3/mmc, ferromagnetic in the lowest state that our search found in HSE06, unlike the real metal; the moments lower it by about 45 meV per atom), ferromagnetic bcc Fe (space group Im-3m) and O₂ molecules."]}}, {"method": "HSE06+D3", "program": "our DFT code", "values": {"formation energy": -2.79}, "volume_above_measured_percent": -1.9, "magnetic_order": "antiferromagnetic", "vCPU_hours": 4.6, "longest_run": "Our DFT code, HSE06+D3 single point (20 atoms, 24 k-points, spin-polarised): 2.6 min on 16 vCPUs (AMD EPYC)", "notes_on_the_results": {"notes": ["Its formation energy is from hcp Lu (space group P6_3/mmc, ferromagnetic in the lowest state that our search found in HSE06+D3, unlike the real metal; the moments lower it by about 45 meV per atom), ferromagnetic bcc Fe (space group Im-3m) and O₂ molecules."]}}, {"method": "HSEsol", "program": "our DFT code", "values": {"formation energy": -2.804}, "volume_above_measured_percent": -2.5, "magnetic_order": "antiferromagnetic", "vCPU_hours": 9.2, "longest_run": "Our DFT code, HSEsol relaxation (20 atoms, 24 k-points, spin-polarised, 6 steps): 7.6 min on 16 vCPUs (AMD EPYC)", "notes_on_the_results": {"notes": ["Its formation energy is from hcp Lu (space group P6_3/mmc, ferromagnetic in the lowest state that our search found in HSEsol, unlike the real metal), ferromagnetic bcc Fe (space group Im-3m) and O₂ molecules."]}}, {"method": "PBE0", "program": "our DFT code", "values": {"formation energy": -2.732}, "volume_above_measured_percent": 0.1, "magnetic_order": "antiferromagnetic", "vCPU_hours": 4.8, "longest_run": "Our DFT code, PBE0 relaxation (20 atoms, 24 k-points, spin-polarised, 5 steps): 2.1 min on 16 vCPUs (AMD EPYC)", "notes_on_the_results": {"notes": ["Its formation energy is from hcp Lu (space group P6_3/mmc, ferromagnetic in the lowest state that our search found in PBE0, unlike the real metal), ferromagnetic bcc Fe (space group Im-3m) and O₂ molecules."]}}, {"method": "r²SCAN0", "program": "our DFT code", "values": {"formation energy": -3.005}, "volume_above_measured_percent": -1.2, "magnetic_order": "antiferromagnetic", "vCPU_hours": 6.1, "longest_run": "Our DFT code, r²SCAN0 single point (20 atoms, 24 k-points, spin-polarised): 4.5 min on 16 vCPUs (Intel Xeon)", "notes_on_the_results": {"notes": ["Its formation energy is from hcp Lu (space group P6_3/mmc, ferromagnetic in the lowest state that our search found in r²SCAN0, unlike the real metal), ferromagnetic bcc Fe (space group Im-3m) and O₂ molecules."]}}, {"method": "r²SCANh", "program": "our DFT code", "values": {"formation energy": -2.868}, "volume_above_measured_percent": -0.8, "magnetic_order": "antiferromagnetic", "vCPU_hours": 4.8, "longest_run": "Our DFT code, r²SCANh single point (20 atoms, 24 k-points, spin-polarised): 3.2 min on 16 vCPUs (AMD EPYC)", "notes_on_the_results": {"notes": ["Its formation energy is from hcp Lu (space group P6_3/mmc, ferromagnetic in the lowest state that our search found in r²SCANh, unlike the real metal), ferromagnetic bcc Fe (space group Im-3m) and O₂ molecules."]}}]}, "without_a_value": [{"methods": ["AM05 in VASP"], "why": "It ran, and gave no value of this that we count. Its report says: Elemental O couldn't be calculated in AM05, so there is no formation energy."}, {"methods": ["optB86b-vdW in VASP"], "why": "It ran, and gave no value of this that we count. Its report says: Elemental Fe couldn't be calculated in optB86b-vdW, so there is no formation energy."}, {"methods": ["r²SCAN in ABINIT"]}, {"methods": ["SCAN in VASP"], "why": "Our set-up doesn't run it."}, {"methods": ["revTPSS in VASP"], "why": "Our set-up doesn't run it."}, {"methods": ["r²SCAN-L in VASP"], "why": "Our set-up doesn't run it."}, {"methods": ["OFR2 in VASP"], "why": "Our set-up doesn't run it."}]}